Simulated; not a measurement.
{"formula": "Zn2SiO4", "space_group": "Pnma", "property": "point defect", "of": {"defect": "O vacancy", "site": ["O", "4c", 0.3878, 0.25, 0.8567]}, "method": {"name": "HSE06 supercell at one k-point, with the atoms held where r²SCAN left them after a search in PBEsol, and corrected for its size", "program": "VASP 6.6.1, with our DFT code for the band gap and the permittivities, and pydefect 0.10.1 for the correction", "known_error": "Seven anion vacancies' levels were 0.5 eV from measured ones on average."}, "notes": ["Only the nearest neighbours are listed, so longer bonds may be left out.", "The remaining notes are on the crystal's structure and ground state.", "The measured crystal that matches it was made under high pressure, and may be only metastable at normal pressure.", "A real form can lie above another if it is made at high pressure or temperature. DFT can also misrank two forms, as r²SCAN puts rutile above anatase, and hcp Co above bcc.", "The gap in r²SCAN is typically 20 to 30% too narrow, by our tests."], "caution": "Some of these results are doubtful; see the notes after them.", "values": {"host_band_gap_eV": 4.71, "stable_charges": [2, 0], "further_charges_may_be_stable": true, "transition_levels": [{"charges": "+2/0", "above_valence_band_eV": 2.23, "below_conduction_band_eV": 2.47}]}, "structure": {"cell": {"a": 10.279, "b": 6.657, "c": 5.064}, "sites": [["Zn", "8d", 0.156, 0.0004, 0.1755], ["Si", "4c", 0.4079, 0.25, 0.1767], ["O", "4c", 0.0606, 0.25, 0.2383], ["O", "4c", 0.3878, 0.25, 0.8567], ["O", "8d", 0.1629, 0.5497, 0.795]], "relaxed_in": "r²SCAN", "starting_structure": "a measured one from the Crystallography Open Database"}, "ground_state": {"method": "r²SCAN", "program": "our DFT code", "energy_above_hull_meV_per_atom": 14, "magnetic_order": "none"}, "notes_on_the_results": {"notes": ["Charges from +2 to 0 were calculated, in a supercell of 112 atoms whose images lie 12.1 Å apart. There, at one mean-value k-point, away from Γ, VASP relaxed ten defect structures with PBEsol, and then, with r²SCAN, the best at each charge that the defect held. A relaxation stops, often at its first step in the second functional, once it is predicted to gain under 4 meV more in the first or 8 meV in the second, and that gain is counted. One that runs out of steps may have up to 50 meV left. The size correction (after Kumagai and Oba) uses a static permittivity of 6.2 to 6.8 by axis. Of three sites it is on the one that is lowest at a charge of +2, by 0.14 and 0.57 eV in PBEsol. Its other charges were started only there, and on another site its levels may differ.", "VASP then ran HSE06 on three of the defect's structures and on the perfect cell, with the atoms held. Those are the states that were stable in r²SCAN or might become so, and the hybrid hasn't tested any other charge. The valence-band top is the perfect cell's highest level, moved by r²SCAN's step from its k-point to the true top, and the gap of 4.7 eV is HSE06's by our DFT code.", "As the Fermi level rises through the gap, the defect's charge goes from +2 to 0. (+2/0) lies 2.23 eV above the valence-band top and 2.47 eV below the conduction-band bottom. It takes more than one electron at once (negative U), and there the charge +1 lies 0.51 eV higher. No negative state was found to be stable in the gap.", "Counting from the valence-band top, the study from r²SCAN's energies, in the same gap, has (+2/0) at 2.18 eV.", "At a charge of +2, one Si atom nearby moves 1.3 Å away from the site, and then has 4 O at 1.60 to 1.80 Å. At a charge of 0, its nearest Si (at first 1.63 Å away) moves about 0.15 Å inwards, and its 2 nearest Zn (at first 1.96 Å away) move about 0.3 Å inwards.", "No run was made at a negative charge, since the search stops where PBEsol shows no level of the defect's own for more electrons, so such a state isn't ruled out.", "HSE06 often makes so wide a gap too narrow, by a few tenths of an eV or, in the widest, by over 2 eV, so levels may lie further from one edge or both than is given, and one just inside the true gap may be missed.", "The remaining notes are on the crystal's structure and ground state.", "The crystal lies 14 meV per atom above another structure of this formula, a measured one (COD 9007627) in space group R-3."]}, "run_times": {"this_property": ["Our DFT code, r²SCAN single point (28 atoms, 36 k-points): 15 s on 4 vCPUs (AMD EPYC).", "Our DFT code, HSE06 single point (28 atoms, 18 k-points): 49 s on 16 vCPUs (AMD EPYC).", "Our DFT code, r²SCAN single point with band energies (28 atoms, 64 k-points, bands at 4 k-points): 20 s on 4 vCPUs (AMD EPYC).", "Our DFT code, r²SCAN DFPT Γ-point phonons, permittivity and Born charges with their ground state (28 atoms, 36 k-points, further k-points of its own for the field's response): 82 s on 16 vCPUs (AMD EPYC).", "pydefect, finite-size charge corrections, 10 runs: 2 to 3 s each on 4 vCPUs, summing to 21 s.", "Its runs, timed or not, include those on the perfect crystal, and the semilocal search for the defect's structures."]}}